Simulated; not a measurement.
{"formula": "Ge2SiSe4", "space_group": "P2_1/c", "property": "lattice thermal conductivity", "of": {"temperature_K": 600}, "method": {"name": "the phonons' Boltzmann equation with three-phonon, four-phonon and isotope scattering, and wave-like tunnelling between branches, on forces from r²SCAN+rVV10", "program": "The DFT code, phono3py 4.13 and FourPhonon 1.3, with our own scripts for the force constants", "known_error": "In our tests near 300 K, some in PBEsol, crystals that were too anharmonic for this method or had imaginary modes came out at 0.3 to 4 times the measured value."}, "notes": ["The crystal is taken as perfectly ordered, and any mixing of its elements on one kind of site, as in a solid solution, would usually lower the conductivity, and greatly if their masses differ widely.", "An element's sites are numbered in the order in which the structure lists them.", "Wavevectors q are in the reciprocal axes of the conventional cell.", "The remaining notes are on the crystal's structure and ground state.", "The gap in r²SCAN+rVV10 is typically 20 to 30% too narrow, by our tests."], "caution": "Some of these results are doubtful; see the notes after them.", "structure": {"cell": {"a": 7.988, "b": 7.311, "c": 12.986, "beta": 107.87}, "sites": [["Ge", "4e", 0.0508, 0.093, 0.352], ["Ge", "4e", 0.4347, 0.6051, 0.1228], ["Si", "4e", 0.3034, 0.7507, 0.8537], ["Se", "4e", 0.1194, 0.7099, 0.9573], ["Se", "4e", 0.237, 0.5181, 0.7322], ["Se", "4e", 0.2553, 0.4756, 0.2669], ["Se", "4e", 0.4093, 0.2198, 0.5456]], "relaxed_in": "r²SCAN+rVV10", "starting_structure": "a guess, made by putting other elements into another crystal's structure, and relaxing or resizing it with learned potentials"}, "values": {"conductivity_W_per_m_K": null}, "ground_state": {"method": "r²SCAN+rVV10", "program": "dft", "energy_above_hull_meV_per_atom": 36, "magnetic_order": "none"}, "notes_on_the_results": {"notes": ["The conductivity isn't settled, since at 600 K the calculated widths of its phonons are on average 10.5% of their frequencies, and we trust this perturbation theory only up to 8%. Without four-phonon scattering, whose calculated rates are unsure once they are so high, the mean width would be 6.2%. The fitted force constants give no imaginary phonon.", "The solution itself came to 0.48 W/(m K), as a mean over directions. That and the figures below may be far off, and count as no values. In our tests, crystals that were too anharmonic mostly came out at 0.4 to 0.9 times their measured conductivities, but CuI at 4 times. The force constants were fitted to the forces in 70 randomly displaced supercells, with Born charges found by perturbation theory with r²SCAN.", "By direction, the solution came to 0.52 W/(m K) along a, 0.39 along b and 0.49 along c, and its principal values are 0.39, 0.47 and 0.57. The lowest lies along b.", "The heat capacity is 1.58 MJ/(m³ K). In displacements as large as classical thermal motion's, the cubic forces are 25% of the harmonic ones. The strongest bonds set that figure, which says little of a loosely held atom. Over all the modes, most of which carry little heat, the phonons' widths are on average 10.5% of their frequencies, and would be 6.2% without four-phonon scattering. Four-phonon collisions make 15% of the scattering of those that carry the heat.", "Half of the heat is carried by phonons below 23 cm⁻¹, and nine tenths below 52, in a spectrum that reaches 447 and whose widest gap runs from 226 to 401. Half is carried by free paths of over 10 nm, in modes that hold 0.47% of the heat capacity. Half is carried by phonons that are faster than 1.6 km/s, and half by those that live longer than 5.1 ps. These medians follow whichever modes still carry the heat, so more scattering can raise them.", "By frequency, in steps of 20 cm⁻¹ from zero, the shares of the heat are 42, 42, 7, 2, 1 and 1%, with 4% above 120. By branch, counted from the lowest at each wavevector, the first 6 carry 27, 29, 24, 5, 3 and 1%, and the other 78 together 12%.", "These are the 8 modes with the largest shares of the heat on this mesh of 245 wavevectors, each with its number of equivalent wavevectors, its frequency, speed and lifetime, and their joint share: branch 3 at q = (0, 0, 1/5), ×2, 15 cm⁻¹, 2.7 km/s, 18 ps, 3.6%; branch 3 at q = (0, 1/7, 1/5), ×4, 24 cm⁻¹, 2.6 km/s, 9.0 ps, 3.5%; branch 2 at q = (0, 1/7, 0), ×2, 12 cm⁻¹, 1.8 km/s, 27 ps, 3.3%; branch 1 at q = (0, 0, 1/5), ×2, 9 cm⁻¹, 1.8 km/s, 34 ps, 2.9%; branch 3 at q = (0, 1/7, 0), ×2, 16 cm⁻¹, 2.3 km/s, 14 ps, 2.8%; branch 2 at q = (1/7, 1/7, 0), ×4, 16 cm⁻¹, 2.0 km/s, 11 ps, 2.5%; branch 1 at q = (1/7, 0, 0), ×2, 10 cm⁻¹, 1.6 km/s, 29 ps, 2.3%; branch 1 at q = (0, 1/7, 0), ×2, 9 cm⁻¹, 1.4 km/s, 32 ps, 2.2%. The modes nearest Γ also stand for the longer waves that the mesh misses, so their shares, and those of the lowest frequencies, depend on the mesh.", "It would be 12% higher without four-phonon scattering, the same with one isotope of each element, and the same by relaxation times. Tunnelling between modes gives 44% of it, or 0.21 W/(m K), which is left out of the shares of the heat above. Our own correction for the longest sound waves, which phono3py's mesh samples poorly, gives 10% of the conductivity. In grains of 100 nm, whose walls scatter every phonon, it is 0.44 W/(m K), or 92% as much. That includes 0.21 W/(m K) of tunnelling, which was calculated again with the walls' scattering added to the modes' widths. Of the heat in those grains, tunnelling aside, half is carried below 24 cm⁻¹ and nine tenths below 59, and the lowest three branches carry 76%. With tunnelling, the conductivity within such a grain is 0.49 W/(m K) along a, 0.35 along b and 0.45 along c. Tunnelling isn't calculated again for the mean values without four-phonon scattering and with one isotope of each element, but is held at 0.21 W/(m K).", "By the fitted force constants, the lowest optical mode at Γ is 37 cm⁻¹, with 57% of its kinetic energy on Se (19% on Se3 and 18% on Se2) and 37% on Ge (26% on Ge1 and 11% on Ge2); and the lowest mode of the waves that double the cell, at q = (0, 1/2, 1/2), is 23 cm⁻¹, with 61% of its kinetic energy on Se (20% on Se1 and 15% on Se4) and 35% on Ge (20% on Ge1 and 15% on Ge2). Under 40 cm⁻¹ the fit can be off by tens of cm⁻¹, and can hide a weak instability. A mode can be low because its atoms are heavy, so these shares needn't show which atom is held most loosely.", "At 600 K its phonons are strongly damped. Heat then also shifts their frequencies, which is left out, and can change the value by a third or more.", "A separate calculation of its harmonic spectrum, by frozen waves, found no imaginary mode at its own wavevectors."]}, "run_times": {"this_property": ["Drawing of randomly displaced supercells: 2 s on 4 vCPUs (AMD EPYC).", "r²SCAN+rVV10 single point, 74 runs: from 13 s (84 atoms, 4 k-points) to 2.2 min (140 atoms, 2×2×2 k-mesh) on 16 vCPUs, summing to 62 min.", "r²SCAN DFPT permittivity and Born charges with their ground state (28 atoms, 24 k-points, further k-points of its own for the field's response): 2.0 min on 16 vCPUs (AMD EPYC).", "phono3py and FourPhonon, phonon Boltzmann transport with three-phonon scattering and randomly sampled four-phonon processes, after a fit of force constants to given forces (28 atoms, 245 three-phonon q-points): 6.5 min on 16 vCPUs (AMD EPYC).", "Together these used 19 vCPU-hours."]}}